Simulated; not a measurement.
{"formula": "Hf2Zr3TaN6", "space_group": "C2/m", "property": "electric field gradients and quadrupole couplings", "method": {"name": "r²SCAN", "program": "dft", "known_error": "In our tests on 74 crystals, 83 quadrupole couplings of various elements lay typically 10% from the measured ones, and within 25% four times in five, though small ones can be far off."}, "notes": ["The gradients are for atoms at rest. Vzz is the tensor's principal value of largest size. A coupling is the size of eQVzz/h, for the isotope's tabulated quadrupole moment Q (Stone, IAEA, INDC(NDS)-0833, 2021). A site's number counts its element's sites in the structure's order.", "Spin–orbit coupling is left out, which can move the gradients at and beside Hf and Ta. In our tests it moved some heavy elements' by next to nothing, and Bi's in Bi₂Se₃ by over half."], "caution": "Some of these results are doubtful; see the notes after them.", "structure": {"cell": {"a": 5.545, "b": 9.614, "c": 5.554, "beta": 109.39}, "sites": [["Hf", "4g", 0, 0.1659, 0], ["Zr", "2c", 0, 0, 0.5], ["Zr", "4h", 0, 0.3356, 0.5], ["Ta", "2b", 0, 0.5, 0], ["N", "4i", 0.2458, 0, 0.2396], ["N", "8j", 0.2464, 0.3326, 0.2391]], "relaxed_in": "r²SCAN", "starting_structure": "a calculated one from the Alexandria database"}, "values": {"sites": {"Hf": {"Vzz_1e21_V_per_m2": 1.26, "asymmetry": 0.15, "isotope": "177Hf", "quadrupole_coupling_size_MHz": 103, "highest_NQR_line_MHz": 22.0}, "Zr1": {"Vzz_1e21_V_per_m2": -0.67, "asymmetry": 0.89, "isotope": "91Zr", "quadrupole_coupling_size_MHz": 2.85, "highest_NQR_line_MHz": 0.767}, "Zr2": {"Vzz_1e21_V_per_m2": -0.77, "asymmetry": 0.65, "isotope": "91Zr", "quadrupole_coupling_size_MHz": 3.29, "highest_NQR_line_MHz": 0.922}, "Ta": {"Vzz_1e21_V_per_m2": -1.11, "asymmetry": 0.74, "isotope": "181Ta", "quadrupole_coupling_size_MHz": 84.7, "highest_NQR_line_MHz": 17.1}, "N1": {"Vzz_1e21_V_per_m2": 0.92, "asymmetry": 0.07, "Vzz_axis": "along its bonds to Ta and Zr", "isotope": "14N", "quadrupole_coupling_size_MHz": 0.453, "highest_NQR_line_MHz": 0.348}, "N2": {"Vzz_1e21_V_per_m2": 0.89, "asymmetry": 0.2, "Vzz_axis": "along its bonds to Ta and Zr", "isotope": "14N", "quadrupole_coupling_size_MHz": 0.438, "highest_NQR_line_MHz": 0.351}}}, "ground_state": {"method": "r²SCAN", "program": "dft", "energy_above_hull_meV_per_atom": 92, "magnetic_order": "none"}, "notes_on_the_results": {"notes": ["By Löwdin's projections, N1's p orbital along the axis of Vzz holds 1.40 electrons, and the two across it 1.43 each on average; N2's p orbital along the axis of Vzz holds 1.40 electrons, and the two across it 1.43 each on average. These counts move charge from anions to cations, so they compare only between sites with like neighbours, and to about 0.03 electron. In our tests an imbalance of under 0.2 electron followed the gradient poorly.", "At Hf, Zr1, Zr2 and Ta, a coarser mesh of k-points may change the gradient by up to a quarter, or by 0.04 × 10²¹ V/m² where it is small.", "Where the asymmetry is near 1, Vzz's sign and axis say little."]}, "run_times": {"this_property": ["r²SCAN single point with electric field gradients, 2 runs (12 atoms): 15 s (600 k-points) and 33 s (1,584 k-points) on 16 vCPUs (Intel Xeon).", "r²SCAN single point (12 atoms, 600 k-points): 24 s on 16 vCPUs (Intel Xeon).", "Together these used 19 vCPU-minutes."]}}